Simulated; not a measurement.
{"formula": "CrTi2F9", "space_group": "C2", "property": "orbital make-up of the electronic states", "method": {"name": "r²SCAN+U (U = 1 eV on Cr and 1.4 eV on Ti), with Löwdin's projections of the states", "program": "our DFT code", "known_error": "In our tests on eleven compounds of Cr to Ni, VASP's U, which acts on other orbitals than our DFT code's, gave the d states 1 to 9 points more of the valence edge, in one made the lowest empty state another band's, and moved the d states' centre up by up to 0.4 eV and the anion's p down by up to 0.6 in the five where those were compared, while another choice of orbitals often changes a share by 10 to 60% of itself."}, "notes": ["Our DFT code projects the states on free atoms' orbitals, made orthogonal by Löwdin's method, and our own script averages over energy, so counts and shares are approximate.", "A shell's centre is the mean energy of the middle 80% of its filled states, over all its element's atoms, and its marks are the means around their 10% and 90% points. Its count includes its share of the bonds, so a formally empty shell has one too.", "What a shell has below the lowest energy that is counted, as in the 2s bands of N, O and F, is left out, so its count can be short.", "Energies are from the valence-band top, and states are counted down to −12 eV. A shell may have gaps between its marks, so its centre is a mean and needn't be a level. Weight in a distant band can pull a mark far out, and the centre too.", "The U lowers the filled states of the shell that it acts on and raises the empty ones, so these figures depend on its size.", "The shares of the highest filled and the lowest empty state are means over any states that are degenerate with them. Those within 0.3 eV can differ, since a flatter band nearby can outweigh that state.", "The rest of the states lies in shells that aren't named, such as most elements' outer s, or in no orbital, as between the atoms. Most metals' empty p shells aren't projected on, so their neighbours' counts and shares take in part of that weight.", "The remaining notes are on the crystal's structure and ground state.", "In our tests on five chlorides and bromides, the gap in r²SCAN with a U was up to 1.5 eV too narrow. We have tested no fluoride, whose gap may be several eV too narrow.", "r²SCAN+U can choose the wrong magnetic order, or give one to a crystal that really has none.", "With a U, an order of the d orbitals can distort a crystal far more than it really does."], "caution": "The crystal's structure or ground state is in some doubt; see the notes after the results.", "values": {"filled_shells": {"Cr 3d": {"electrons_per_atom": 3.8, "centre_eV": -4.34, "lower_mark_eV": -7.5, "upper_mark_eV": -2.3}, "Ti 3d": {"electrons_per_atom": 1.9, "centre_eV": -3.7, "lower_mark_eV": -7.6, "upper_mark_eV": -0.1}, "F 2p": {"electrons_per_atom": 5.6, "centre_eV": -5.92, "lower_mark_eV": -7.6, "upper_mark_eV": -4.6}}, "shares_within_0.3_eV_of_the_valence_band_top_percent": {"Ti 3d": 85, "F 2p": 13, "Cr 3d": 1, "the rest": 2}, "shares_within_0.3_eV_of_the_conduction_band_bottom_percent": {"Cr 3d": 50, "Ti 3d": 35, "F 2p": 9, "the rest": 6}, "shares_of_the_highest_filled_state_percent": {"Ti 3d": 83, "F 2p": 15, "the rest": 1}, "shares_of_the_lowest_empty_state_percent": {"Ti 3d": 83, "Cr 3d": 15, "F 2p": 1}, "other_spins_edge_below_the_valence_band_top_eV": 2.3, "other_spins_edge_above_the_conduction_band_bottom_eV": 0.06, "top_and_bottom_have_opposite_spins": false}, "structure": {"cell": {"a": 9.56, "b": 5.506, "c": 6.759, "beta": 90.37}, "sites": [["Cr", "2a", 0, 0, 0], ["Ti", "4c", 0.1666, 0.5024, 0.3289], ["F", "2b", 0, 0.5088, 0.5], ["F", "4c", 0.0829, 0.2409, 0.1624], ["F", "4c", 0.0842, 0.7491, 0.1613], ["F", "4c", 0.1611, 0.997, 0.8375], ["F", "4c", 0.2499, 0.2683, 0.502]], "relaxed_in": "r²SCAN+U (U = 1 eV on Cr and 1.4 eV on Ti)", "starting_structure": "a calculated one, made by putting other elements into a structure from the Materials Project or the Crystallography Open Database and relaxing it with the learned potential PET-OMat"}, "ground_state": {"method": "r²SCAN+U", "program": "our DFT code", "energy_above_hull_meV_per_atom": 13, "magnetic_order": "ferrimagnetic"}, "notes_on_the_results": {"notes": ["The remaining notes are on the crystal's structure and ground state.", "The crystal's relaxation began in space group P-3m1 with 12 atoms in the primitive cell, and didn't keep that symmetry.", "The electrons with a U may settle in several states, and this is the lowest that a search found in this cell."]}, "run_times": {"this_property": ["Our DFT code, r²SCAN+U single point with density of states (12 atoms, 144 k-points, 1,152-point k-mesh for the density of states, spin-polarised): 82 s on 16 vCPUs (AMD EPYC)."]}}